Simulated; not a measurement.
{"formula": "K3Pu3SbSe8", "space_group": "R-3m", "property": "orbital make-up of the electronic states", "method": {"name": "r²SCAN+rVV10, with Löwdin's projections of the states", "program": "our DFT code", "known_error": "In our tests on 61 crystals, our DFT code and VASP agreed within 0.05 eV on a centre and 1 point on a share nine times in ten, but another choice of orbitals often changes a share by 10 to 60% of itself, and typically moves a centre by 0.1 eV, or by 0.3 for an early metal's d and 0.7 for a metal's p."}, "notes": ["Our DFT code projects the states on free atoms' orbitals, made orthogonal by Löwdin's method, and our own script averages over energy, so counts and shares are approximate.", "A shell's centre is the mean energy of the middle 80% of its filled states, over all its element's atoms, and its marks are the means around their 10% and 90% points. Its count includes its share of the bonds, so a formally empty shell has one too.", "In reality the 5f states of Pu are much changed by spin–orbit coupling and by correlation, which are left out, so their figures are only a rough guide.", "Densities of states are of both spins, and are converged to about 5%, except beside narrow peaks and in dips. Those at the Fermi level are averaged over about 0.1 eV, so beside a steep edge they take in its tail.", "The empty d shell of K isn't projected on, though those of Ca, Sr and Ba are. So the other atoms' figures take in part of that weight, and can read up to about a fifth higher than they would beside one of those three.", "The rest of the states lies in shells that aren't named, such as most elements' outer s, or in no orbital, as between the atoms. Most metals' empty p shells aren't projected on, so their neighbours' counts and shares take in part of that weight.", "The d shell of Pu is wide enough to take in part of the neighbours' states, so its weight in the filled states and at the Fermi level can be too high.", "These states are calculated without spin–orbit coupling, which would split Sb 5p and Se 4p.", "The remaining notes are on the crystal's structure and ground state.", "A partly filled 5f shell has several states in r²SCAN, and a calculation can end in one that is up to 0.1 eV per atom above the lowest, with another gap and another ranking of the magnetic orders.", "r²SCAN+rVV10 can give a metal moments that are too large, or that the real one lacks, and can choose the wrong order."], "caution": "The crystal's structure or ground state is in some doubt; see the notes after the results.", "values": {"filled_shells": {"K 3p": {"electrons_per_atom": 6.0, "centre_eV": -14.03, "lower_mark_eV": -14.2, "upper_mark_eV": -13.8}, "Pu 6d": {"electrons_per_atom": 2.1, "centre_eV": null, "lower_mark_eV": null, "upper_mark_eV": -1.6}, "Pu 5f": {"electrons_per_atom": 5.2, "centre_eV": -1.25, "lower_mark_eV": -2.3, "upper_mark_eV": -0.3}, "Sb 5s": {"electrons_per_atom": 1.9, "centre_eV": -7.95, "lower_mark_eV": -12.3, "upper_mark_eV": -0.7}, "Sb 5p": {"electrons_per_atom": 2.3, "centre_eV": null, "lower_mark_eV": null, "upper_mark_eV": -2.7}, "Se 4p": {"electrons_per_atom": 4.6, "centre_eV": -2.42, "lower_mark_eV": -3.9, "upper_mark_eV": -1.3}}, "states_at_the_fermi_level_per_eV_per_atom": 0.68, "mean_states_per_eV_per_atom_in_ranges_from_the_fermi_level": {"−1.5 to 0 eV": 0.74, "−0.3 to 0 eV": 0.56, "0 to 0.3 eV": 0.22, "0 to 1.5 eV": 0.31}, "shares_at_the_fermi_level_percent": {"Pu 5f": 91, "Se 4p": 6, "Pu 6d": 2, "Sb 5s": 1, "the rest": 1}, "states_at_the_fermi_level_per_eV_per_atom_of_its_element": {"Pu 6d": 0.057, "Pu 5f": 3.06, "Sb 5s": 0.085, "Sb 5p": 0.005, "Se 4p": 0.078}}, "structure": {"cell": {"a": 8.452, "c": 22.655}, "sites": [["K", "9d", 0.5, 0, 0.5], ["Pu", "9e", 0.5, 0, 0], ["Sb", "3a", 0, 0, 0], ["Se", "6c", 0, 0, 0.2632], ["Se", "18h", 0.1671, 0.8329, 0.5991]], "relaxed_in": "r²SCAN+rVV10", "starting_structure": "a calculated one from the Alexandria database"}, "ground_state": {"method": "r²SCAN+rVV10", "program": "our DFT code", "energy_above_hull_meV_per_atom": 18, "magnetic_order": "ferromagnetic", "kind_of_order_is_decided_in_this_method": false}, "notes_on_the_results": {"notes": ["Part of Pu 6d lies far down, among the s bands, which pull its lower mark down to −12.6 eV, and can pull its centre too, which comes out at −4.47 eV, so neither is given as a value.", "Part of Sb 5p lies far down, among the s bands, which pull its lower mark down to −10.1 eV, and can pull its centre too, which comes out at −4.27 eV, so neither is given as a value.", "Energies are from the Fermi level, and states are counted down to −12 eV, or −17 for K 3p, Pu 6d, Sb 5s, Sb 5p and Se 4p. A shell may have gaps between its marks, so its centre is a mean and needn't be a level. Weight in a distant band can pull a mark far out, and the centre too.", "Within 1.5 eV of the Fermi level the density of states, per eV and atom and averaged over about 0.1 eV, is highest (1.43) at −1.30 eV. It stays above half of that from −2.98 to −0.88 eV, which reaches beyond those 1.5 eV. Unaveraged, it is under 0.002, as in a gap or a very light band, from about +1.00 to +1.60 eV.", "The remaining notes are on the crystal's structure and ground state.", "The ground state's moments on plutonium are the spins alone, without the orbital moments that spin–orbit coupling brings. The real moments on plutonium, and their order, may be quite different, or they may vanish.", "The magnetic order is undecided, since the lowest states are too close to rank with confidence.", "The ground state's Fermi level lies less than 0.1 eV below a gap of about 0.4 eV, with 1 hole between them for every 15 atoms. r²SCAN puts the filled 5f levels of plutonium too high and the empty ones too low, which can close a gap, and then makes its magnetic order unreliable."]}, "run_times": {"this_property": ["Our DFT code, r²SCAN+rVV10 single point with density of states (15 atoms, 5×5×5 k-mesh, 10×10×10 k-mesh for the density of states, spin-polarised): 1.8 min on 16 vCPUs (AMD EPYC)."]}}